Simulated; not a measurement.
{"formula": "IrCuZnGa", "space_group": "F-43m", "property": "Bader charges", "method": {"name": "r²SCAN, with Bader's analysis of the density", "program": "our DFT code", "known_error": "In our tests on over 100 crystals, our DFT code's and VASP's mean charges of an element differed by 0.01 e in the median, and by about 0.3 e at most, in perchlorates, where our DFT code's match a calculation with all the electrons."}, "notes": ["A Bader charge is not an oxidation state: in a salt it's usually smaller, and in an alloy it also counts how the atoms share the space.", "Our own script averages the atoms' charges, and gives any maximum of the density on a bond between two like atoms of a non-metal or metalloid to those atoms.", "Electrons between the atoms, as in an electride, count as an atom's unless the density has a maximum there.", "The values leave out spin–orbit coupling."], "values": {"mean_charges_e": {"Ir": -1.21, "Cu": 0.13, "Zn": 0.48, "Ga": 0.6}, "mean_basin_volumes_Å3": {"Ir": 19.9, "Cu": 11.5, "Zn": 10.6, "Ga": 11.4}}, "structure": {"cell": {"a": 5.979}, "sites": [["Ir", "4a", 0, 0, 0], ["Cu", "4b", 0.5, 0.5, 0.5], ["Zn", "4c", 0.25, 0.25, 0.25], ["Ga", "4d", 0.75, 0.75, 0.75]], "relaxed_in": "r²SCAN", "starting_structure": "a calculated one from the Alexandria database"}, "ground_state": {"method": "r²SCAN", "program": "our DFT code", "energy_above_hull_meV_per_atom": 75, "magnetic_order": "none"}, "run_times": {"this_property": ["Our DFT code, r²SCAN single point with Bader charges (4 atoms, 16×16×16 k-mesh): 17 s on 4 vCPUs (Intel Xeon)."]}}